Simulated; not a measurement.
{"formula": "Zr2IrAl3", "space_group": "R-3m", "property": "relaxed structure and formation energy", "method": {"name": "r²SCAN", "program": "dft", "known_error": "On alloys and other crystals with few anions or none in our tests, it missed measured formation enthalpies by 0.05 eV per atom and volumes by 1.5% on average. Its competing phases and elements may have used one too. Put on one zero, their energies agreed within 0.13 meV per atom in nine of ten, but about one magnetic run in fifty ended in another state."}, "notes": ["A learned potential took the relaxation's first steps, and DFT finished it. No distortion of lower symmetry was looked for, except any that an order of spins or orbitals brings, so the crystal may be unstable against one.", "The values with spin–orbit coupling rest on a further run, with no atom moved. All the others leave it out.", "The hull is built from a list of measured and predicted phases of these elements, in the same method. Most of those were relaxed by a learned potential and then loosely by DFT, which in a few left the potential's cell as it was.", "In our tests the cohesive energies of 22 transition metals missed by 0.4 eV per atom on average, and a compound carries its elements' errors in proportion.", "The states at the Fermi level are averaged over about 0.1 eV.", "The formation energy is relative to ω-Zr (lower in r²SCAN than its usual form), fcc Ir and fcc Al."], "values": {"formation_energy_eV_per_atom": -0.828, "energy_above_hull_meV_per_atom": 20, "cohesive_energy_eV_per_atom": 5.71, "band_gap_eV": 0.0, "states_at_fermi_level_per_eV_per_atom": 0.51, "unenhanced_sommerfeld_coefficient_mJ_per_K2_per_mol_of_atoms": 1.2, "density_g_per_cm3": 7.41, "volume_Å3_per_atom": 17.01, "magnetic_order": "none", "formation_energy_with_spin_orbit_eV_per_atom": -0.829, "band_gap_with_spin_orbit_eV": 0.0, "states_at_fermi_level_with_spin_orbit_per_eV_per_atom": 0.5, "dimensions_of_bonding": 3, "is_polar": false, "nearest_neighbours_Å": {"Ir–Al": 2.61, "Zr–Al": 3.01}, "neighbours": {"Zr": "9 Al (3 at 3.01 and 6 at 3.11 Å), 3 Ir at 3.08 Å and 4 Zr (3 at 3.19 and 1 at 3.27 Å)", "Ir": "6 Al at 2.61 Å and 6 Zr at 3.08 Å [icosahedron]", "Al": "2 Ir at 2.61 Å, 4 Al at 2.64 Å and 6 Zr (2 at 3.01 and 4 at 3.11 Å) [icosahedron]"}, "lowest_mixture_of_other_formulas": [{"formula": "Zr6Ir5Al7", "space_group": "P6_3/mcm", "share_of_atoms": 0.6, "formation_energy_eV_per_atom": -1.01, "structure_is_by_analogy": true}, {"formula": "ZrAl2", "space_group": "P6_3/mmc", "share_of_atoms": 0.4, "formation_energy_eV_per_atom": -0.607, "structure_is_from": "the Materials Project"}], "energy_above_that_mixture_meV_per_atom": 20}, "structure": {"cell": {"a": 5.277, "c": 12.694}, "sites": [["Zr", "6c", 0, 0, 0.371], ["Ir", "3a", 0, 0, 0], ["Al", "9d", 0.5, 0, 0.5]], "relaxed_in": "r²SCAN", "before_relaxation": {"source": "a calculated one from the Alexandria database", "space_group": "R-3m", "cell": {"a": 5.306, "c": 12.713}, "sites": [["Zr", "6c", 0, 0, 0.371], ["Ir", "3a", 0, 0, 0], ["Al", "9d", 0.5, 0, 0.5]]}}, "notes_on_the_results": {"notes": ["Another structure of this formula, one from Alexandria in space group P6_3/mmc, lies 10 meV per atom below the crystal. That structure has a formation energy of −0.838 eV per atom and 17.0 Å³ per atom, and is listed with 12 atoms in its primitive cell. On its own mesh of k-points, that structure's gap is zero in r²SCAN.", "No lower state came from starting with parallel or opposed spins."]}, "run_times": {"relaxation_and_ground_state": ["The learned potential PET-MAD, first guess at the structure, which DFT may not use (6 atoms): 13 s on 4 vCPUs (AMD EPYC).", "r²SCAN single point, 10 runs: from 5 s (6 atoms, 7×7×7 k-mesh, spin-polarised, light settings) to 10 s (6 atoms, 1,024 k-points) on 4 vCPUs (AMD EPYC), summing to 77 s.", "r²SCAN single point, 2 runs (12 atoms, 200 k-points, spin-polarised, light settings): 10 to 11 s each on 16 vCPUs (AMD EPYC).", "r²SCAN relaxation (6 atoms, 7×7×7 k-mesh, 5 steps): 11 s on 4 vCPUs (AMD EPYC).", "r²SCAN single point with band energies (6 atoms, 432 k-points, bands at 247 k-points): 9 s on 4 vCPUs (AMD EPYC).", "r²SCAN single point with density of states (6 atoms, 6×6×6 k-mesh, 12×12×12 k-mesh for the density of states): 15 s on 4 vCPUs (AMD EPYC).", "r²SCAN+SOC single point with density of states (6 atoms, 6×6×6 k-mesh, 12×12×12 k-mesh for the density of states): 13 s on 16 vCPUs (AMD EPYC).", "Together these used 17 vCPU-minutes."]}}